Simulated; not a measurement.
{"what": "the Hf 4f and O 1s XPS lines at a defect", "defect": "a vacancy of O", "place": "2.7 Å into the amorphous HfO₂ from interface 1, the upper (001) face of Si under HfO₂", "stack": "HfO₂ on Si(001)", "series": ["XPS lines: the O vacancy in a stack of HfO₂ on Si(001), by its depth at interface 1, the upper (001) face of Si under HfO₂"], "model": "The clean cell has 237 atoms and is 10.9 × 10.9 Å in the plane. It repeats 17 Å of Si and 14 Å of amorphous HfO₂, with no vacuum. The cell is a periodic stack of 17 Å of Si(001), at its own r²SCAN lattice in the plane, and 14 Å of amorphous HfO₂, of about 10.0 g/cm³. The channel's two faces have 24 Si–O and 4 Si–H bonds, and 2 Si–Si between their own atoms. The film has just enough oxygen to close every shell. The learned potentials NEP89 and PET-MAD melted the film and cooled it over about 160 ps, with restraints that kept the faces' chosen bonds, the layers and a small dipole, and kept it from crystallising. It was chosen from several such quenches for a clean gap and a weak field in the channel, in r²SCAN. r²SCAN made and undid 24 defects in it, to let it settle, and relaxed its atoms and its period. A real interface has many local structures, and this is only one model.", "method": "XPS binding energies by ΔSCF in VASP 6.6.1, with plane waves to 420 eV and PAW potentials, in the screened hybrid HSE06, the meta-GGA r²SCAN and the GGA PBEsol, each self-consistent. A binding energy is the total energy with one core electron taken from one atom, less the ground state's, with the atoms held. The valence electrons relax about the hole. The hole is spherical and has no spin, and the other core electrons are frozen, so there are no multiplets, spin–orbit splittings, satellites or widths. The structures were relaxed beforehand in our DFT code's HSE06. The runs have the one k-point (¼, ¼, ¼). The electron leaves the cell, and the hole's periodic images are removed by this study's own solution of Komsa and Pasquarello's model, with the layers' calculated optical permittivities. That leaves a lone hole at its nearest interface, with the thick layer on each side going on for ever, and with any layer of under 8.5 Å between them as it is. No layer has free carriers. The defect has the lowest form that a search found near its site, from starts that were built by rule or proposed by learned potentials. It's named as it was built, and its bonds show what it became. Only a few of the added and near atoms have a hole. Most near ones were picked for a bond to an added atom or for the largest change of their potential in our DFT code, so they aren't typical. Each charge has the spin that a search for lower electronic states found in our DFT code, and keeps it with the hole. Of the charges that stayed at the defect, those given are up to three that HSE06 has lowest as the Fermi level crosses the gap of Si, with the one at its top, and the neutral one of a bare O vacancy. None under −4 was tried, and those over +4 only for some impurities and added protons. The defect's own images are removed by that model too, with static permittivities, and its cell is lined up with the clean stack at the far atoms. The PAW files are H, Hf_sv_GW, O and Si_GW. VASP's warning from BRMIX comes once, as a charged cell's run starts from neutral atoms' densities, and is harmless there. Where mixing didn't settle, a run went on by direct minimisation, and any error from FEXCP is that first try's.", "known_errors": "Against measurements, this study's HSE06 values (r²SCAN's at metals) were off on average by 0.32 eV (28.4%) in 55 shifts of atoms at interfaces or defects (with the right sign in 50 of the 51 of 0.3 eV or more), 0.33 eV (12.1%) in 16 shifts between layers (with the right sign in 16 of the 16 of 0.3 eV or more) and 0.42 eV (42% of a typical shift of 1 eV) in 38 lines counted from another element's or from a metal's Fermi level. Our marks are 25% with nine right signs in ten for each of the first two groups, and 0.5 eV for the third. By those, the first misses. Without GeO₂'s values, whose miss led us to change Ge's PAW file, the first group was 0.29 eV (26.6%) off, and the first misses. 49 more measured values have no calculated one. A measured peak's assignment to a bonding is itself often inferred, and some were measured on another shell, as Ga's and Ge's 3d. Of the shifts in the first two groups, O's 12 were 0.50 eV (32.1%) off. As a test of the frozen core, HSE06's shifts between gas molecules were set against all-electron ΔSCF in PySCF: Hf 4f was, on average over 3 shifts, 0.29 eV (21%) too large; O 1s was, on average over 15 shifts, 0.02 eV (1%) off. In r²SCAN, a cell of twice the area moved six shifts in three clean stacks by up to 0.04 eV (4% of a shift of 1 eV), and a 4 × 4 mesh of k-points by up to 0.01. A shift between two layers includes this model's interface dipole. Its error can only be judged from the band offsets, which have the functional's own error too. In our DFT code's HSE06 its barrier for holes from Si into amorphous HfO₂, as a mean over its interfaces, is 0.20 eV (8%) under the median of 6 laboratories' measurements, which span 0.6 eV. Over this study's defects the size checks average 0.02, 0.03 and 0.07 eV at charges 0, ±1 and ±2 (about 9, 3 and 6% of the initial-state changes), though far-reaching forms have none. At ±3 and ±4, where few have one, the correction for the defect's images averages 0.4 eV (25%). No higher charge has one, so those are the least sure. ", "notes": ["With the defect in charge +2, O177 lies 1.6 Å from its own site in the clean stack; 6 bonds beyond the defect's own atoms have formed or broken, so the changes include a rearrangement of the stack.", "A hole and its periodic images can pull an empty level under the filled ones, and the lowest state then has electrons in that level, which sudden photoemission need not put there. Where that happened or was likely, or the run didn't settle, the value is instead that of the state which direct minimisation reaches from the ground state's orbitals, with no empty bands, of which VASP warns. That is so in r²SCAN and PBEsol for Hf215 in the clean stack and Hf235 in the clean stack.", "No value is given where a run didn't converge or gave no result. That is so in HSE06 for Hf224 in charge +2.", "No value is given where the hole pulls an empty level under the filled ones, and draws electrons into it, which sudden photoemission need not do. That is so in r²SCAN and PBEsol for Hf224 in charge +2."], "conventions": "A shift is positive where the binding energy is higher, and counts from a layer's mean line in the clean stack: Hf 4f and O 1s from that of the amorphous HfO₂. A mean line is that of the layer's regular inner atoms, with their mean initial state and the mean screening of up to three of them. A shift's initial-state part is that of the core's Kohn–Sham level in the ground state, and its final-state part is the rest, which comes from how the hole is screened. Each binding energy is calculated as a difference from the same line in a gas, and put on an absolute scale by the measured O 1s at 539.9 eV in H₂O (as given in Huang, J. Chem. Theory Comput., 20, 7990, 2024). A shift uses no measured value. The valence edge of Si is its bulk's, at the layer's middle in the clean stack, in each functional's own bands, and a crystal's includes spin–orbit coupling. Its distance from this cell's last filled level is our DFT code's, with r²SCAN's for PBEsol. A measurement from the Fermi level is higher by that level's height over the edge. An IAO charge is an atom's charge in our DFT code's intrinsic atomic orbitals, in HSE06, without the hole. Atoms keep their numbers in the clean stack. A depth counts from the plane that divides two layers, which an interface's own atoms can lie on either side of. Interface 1 is the upper (001) face of Si under HfO₂. Interface 2 is the lower (001) face of Si under HfO₂. Added atoms follow the last. A change is an atom's binding energy with the defect, less its own in the clean stack. Places in Å count from the defect's centre, with z across the layers. In the model of the images the defect is three Gaussian charges of either sign, at that centre and 4 Å above and below it, which add up to its own and are fitted to the far atoms' levels. A size check is what a cell of twice the area, relaxed again, would add to a line's initial-state part, going by the potential at that atom in our DFT code's HSE06. The values don't include it.", "mean_lines_of_the_clean_stack": [{"line": "Hf 4f", "layer": "amorphous HfO₂", "inner_atoms": 27, "of_which_a_hole_counts_in_the_mean": 3, "shift_eV": "the zero", "Hf 4f binding energy from the valence edge of Si, less that of gaseous HfF₄ from the vacuum, eV": {"HSE06": -9.03, "r²SCAN": -8.69, "PBEsol": -8.5}, "standard_deviation_of_their_initial_state_shifts_in_PBEsol_eV": 0.25, "slope_of_the_layer's_initial_state_shifts_along_z_in_PBEsol_eV_per_nm": 0.28, "part of the line that is screening by the other layers, in the continuum model, eV": -0.06}, {"line": "O 1s", "layer": "amorphous HfO₂", "inner_atoms": 57, "of_which_a_hole_counts_in_the_mean": 3, "shift_eV": "the zero", "O 1s binding energy from the valence edge of Si, eV": {"HSE06": 529.99, "r²SCAN": 530.26, "PBEsol": 530.58}, "standard_deviation_of_their_initial_state_shifts_in_PBEsol_eV": 0.27, "slope_of_the_layer's_initial_state_shifts_along_z_in_PBEsol_eV_per_nm": 0.28, "part of the line that is screening by the other layers, in the continuum model, eV": -0.06}], "the_same_atoms_in_the_clean_stack": [{"atom": "Hf224", "place": "2.5 Å into the amorphous HfO₂ from interface 1", "bonds_angstrom": {"O164": 2.034, "O132": 2.046, "O150": 2.06, "O226": 2.069, "O192": 2.124, "O112": 2.192}, "iao_charge": 1.53, "Hf 4f shift, eV": {"HSE06": -0.12, "r²SCAN": -0.15, "PBEsol": -0.18}, "parts_of_PBEsol's_shift_eV": {"initial_state": -0.11, "final_state": -0.07}}, {"atom": "O173", "place": "2.2 Å into the amorphous HfO₂ from interface 1", "bonds_angstrom": {"Hf236": 1.963, "Hf154": 2.034, "Hf142": 2.192}, "bond_angles_degrees": [98, 99, 163], "iao_charge": -0.72, "O 1s shift, eV": {"HSE06": -0.28, "r²SCAN": -0.26, "PBEsol": -0.26}, "parts_of_PBEsol's_shift_eV": {"initial_state": -0.23, "final_state": -0.03}}, {"atom": "O132", "place": "3.4 Å into the amorphous HfO₂ from interface 1", "bonds_angstrom": {"Hf224": 2.046, "Hf166": 2.194, "Hf135": 2.235, "Hf154": 2.402}, "iao_charge": -0.78, "O 1s shift, eV": {"HSE06": -0.28, "r²SCAN": -0.29, "PBEsol": -0.25}, "parts_of_PBEsol's_shift_eV": {"initial_state": -0.16, "final_state": -0.09}}, {"atom": "O177", "place": "2.8 Å into the amorphous HfO₂ from interface 1", "bonds_angstrom": {"Hf138": 2.043, "Hf163": 2.161, "Hf166": 2.254}, "bond_angles_degrees": [100, 108, 137], "iao_charge": -0.79, "O 1s shift, eV": {"HSE06": -0.62, "r²SCAN": -0.6, "PBEsol": -0.59}, "parts_of_PBEsol's_shift_eV": {"initial_state": -0.41, "final_state": -0.18}}], "with_the_defect": [{"charge": "+2", "net_spin_moment_mu_B": 0, "Fermi levels at which our DFT code's HSE06 has it lowest of the charges that stayed at the defect, in eV over the valence edge of Si where that layer comes nearest, in a gap of 1.13 eV": [0.0, 1.13], "place": "2.7 Å into the amorphous HfO₂ from interface 1", "new_bonds_angstrom": {"Hf166–O173": 2.27, "O210–Hf224": 2.15}, "broken_bonds_angstrom": {"O114–Hf154": 2.99, "O128–Hf215": 2.99, "Hf130–O210": 3.21, "Hf142–O173": 3.06, "Hf148–O162": 2.95, "Hf163–O177": 4.1}, "atoms_with_a_hole": [{"atom": "Hf224", "which": "2.8 Å from the defect's centre", "place": "2.7 Å into the amorphous HfO₂ from interface 1", "bonds_angstrom": {"O164": 1.988, "O150": 2.048, "O132": 2.048, "O192": 2.073, "O210": 2.152, "O112": 2.521}, "iao_charge": 1.55}, {"atom": "O173", "which": "3.7 Å from the defect's centre", "place": "2.1 Å into the amorphous HfO₂ from interface 1", "bonds_angstrom": {"Hf236": 1.981, "Hf154": 2.017, "Hf166": 2.272}, "bond_angles_degrees": [101, 110, 149], "iao_charge": -0.73, "O 1s shift, eV": {"HSE06": 0.19, "r²SCAN": 0.2, "PBEsol": 0.18}, "parts_of_PBEsol's_shift_eV": {"initial_state": 0.33, "final_state": -0.15}, "change_eV": {"HSE06": 0.47, "r²SCAN": 0.46, "PBEsol": 0.44}, "parts_of_PBEsol's_change_eV": {"initial_state": 0.56, "final_state": -0.12}}, {"atom": "O132", "which": "2.5 Å from the defect's centre", "place": "3.4 Å into the amorphous HfO₂ from interface 1", "bonds_angstrom": {"Hf224": 2.048, "Hf166": 2.139, "Hf154": 2.272, "Hf135": 2.3}, "iao_charge": -0.77, "O 1s shift, eV": {"HSE06": 0.35, "r²SCAN": 0.33, "PBEsol": 0.32}, "parts_of_PBEsol's_shift_eV": {"initial_state": 0.38, "final_state": -0.06}, "change_eV": {"HSE06": 0.63, "r²SCAN": 0.61, "PBEsol": 0.57}, "parts_of_PBEsol's_change_eV": {"initial_state": 0.53, "final_state": 0.04}}, {"atom": "O177", "which": "1.0 Å from the defect's centre", "place": "2.6 Å into the amorphous HfO₂ from interface 1", "bonds_angstrom": {"Hf138": 1.965, "Hf166": 1.974}, "bond_angles_degrees": [148], "iao_charge": -0.76, "O 1s shift, eV": {"HSE06": -0.28, "r²SCAN": -0.21, "PBEsol": -0.29}, "parts_of_PBEsol's_shift_eV": {"initial_state": -0.09, "final_state": -0.2}, "change_eV": {"HSE06": 0.35, "r²SCAN": 0.38, "PBEsol": 0.3}, "parts_of_PBEsol's_change_eV": {"initial_state": 0.32, "final_state": -0.02}}], "near_atoms_angstrom": {"O177": [0.78, 0.62, -0.06], "Hf138": [-0.49, 2.1, 0.17], "Hf166": [2.12, -0.58, 0.75], "O189": [-2.09, 0.92, 1.02], "O132": [0.83, -2.28, 0.69], "O109": [-1.86, 1.3, -1.59], "Hf224": [-1.07, -2.58, -0.03], "O112": [0.48, -2.05, -1.94], "O150": [-1.58, -1.68, 1.74], "O229": [0.97, -0.67, 2.66], "Hf148": [-1.01, -0.11, 2.81], "O200": [-0.32, 1.9, 2.3], "O164": [-2.72, -1.58, -0.46], "Hf141": [-3.32, 0.39, -0.53], "O107": [2.27, 0.02, -2.66], "Si101": [1.13, -1.09, -3.15], "O219": [2.93, 0.86, 2.08], "O173": [3.0, -2.14, -0.65]}, "PBEsol's initial-state changes of the near atoms' lines, with no hole, eV": {"O177 1s": 0.32, "Hf138 4f": 0.38, "Hf166 4f": -0.15, "O189 1s": 0.47, "O132 1s": 0.53, "O109 1s": 0.48, "Hf224 4f": 0.58, "O112 1s": 0.13, "O150 1s": 0.42, "O229 1s": 0.22, "Hf148 4f": 0.18, "O200 1s": 0.19, "O164 1s": 0.26, "Hf141 4f": 0.4, "O107 1s": -0.05, "Si101 2p": 0.14, "O219 1s": 0.13}}, {"charge": "0", "net_spin_moment_mu_B": 0, "Fermi levels at which our DFT code's HSE06 has it lowest of the charges that stayed at the defect, in eV over the valence edge of Si where that layer comes nearest, in a gap of 1.13 eV": "none", "place": "2.7 Å into the amorphous HfO₂ from interface 1", "atoms_with_a_hole": [{"atom": "Hf224", "which": "2.1 Å from the defect's centre", "place": "2.5 Å into the amorphous HfO₂ from interface 1", "bonds_angstrom": {"O164": 2.024, "O150": 2.034, "O132": 2.04, "O192": 2.101, "O112": 2.181}, "iao_charge": 1.31, "Hf 4f shift, eV": {"HSE06": -0.64, "r²SCAN": -0.64, "PBEsol": -0.56}, "parts_of_PBEsol's_shift_eV": {"initial_state": -0.11, "final_state": -0.45}, "change_eV": {"HSE06": -0.52, "r²SCAN": -0.49, "PBEsol": -0.38}, "parts_of_PBEsol's_change_eV": {"initial_state": 0.0, "final_state": -0.38}, "size_check_eV": 0.0}, {"atom": "O173", "which": "4.5 Å from the defect's centre", "place": "2.2 Å into the amorphous HfO₂ from interface 1", "bonds_angstrom": {"Hf236": 1.963, "Hf154": 2.023, "Hf142": 2.199}, "bond_angles_degrees": [98, 99, 162], "iao_charge": -0.72, "O 1s shift, eV": {"HSE06": -0.27, "r²SCAN": -0.26, "PBEsol": -0.25}, "parts_of_PBEsol's_shift_eV": {"initial_state": -0.21, "final_state": -0.04}, "change_eV": {"HSE06": 0.01, "r²SCAN": 0.01, "PBEsol": 0.01}, "parts_of_PBEsol's_change_eV": {"initial_state": 0.01, "final_state": 0.0}, "size_check_eV": -0.01}, {"atom": "O132", "which": "2.6 Å from the defect's centre", "place": "3.4 Å into the amorphous HfO₂ from interface 1", "bonds_angstrom": {"Hf224": 2.04, "Hf166": 2.168, "Hf135": 2.262, "Hf154": 2.411}, "iao_charge": -0.77, "O 1s shift, eV": {"HSE06": -0.31, "r²SCAN": -0.31, "PBEsol": -0.26}, "parts_of_PBEsol's_shift_eV": {"initial_state": -0.05, "final_state": -0.21}, "change_eV": {"HSE06": -0.03, "r²SCAN": -0.02, "PBEsol": 0.0}, "parts_of_PBEsol's_change_eV": {"initial_state": 0.11, "final_state": -0.11}, "size_check_eV": -0.01}, {"atom": "O177", "which": "2.4 Å from the defect's centre", "place": "2.8 Å into the amorphous HfO₂ from interface 1", "bonds_angstrom": {"Hf138": 2.026, "Hf166": 2.164, "Hf163": 2.282}, "bond_angles_degrees": [103, 106, 135], "iao_charge": -0.78, "O 1s shift, eV": {"HSE06": -0.55, "r²SCAN": -0.52, "PBEsol": -0.49}, "parts_of_PBEsol's_shift_eV": {"initial_state": -0.2, "final_state": -0.29}, "change_eV": {"HSE06": 0.07, "r²SCAN": 0.08, "PBEsol": 0.1}, "parts_of_PBEsol's_change_eV": {"initial_state": 0.21, "final_state": -0.11}, "size_check_eV": 0.01}], "near_atoms_angstrom": {"Hf166": [1.89, -0.16, 0.85], "Hf224": [-0.68, -1.99, -0.23], "Hf138": [-0.44, 2.07, 0.28], "O177": [1.57, 1.84, 0.09], "O132": [1.15, -2.19, 0.67], "O189": [-2.25, 0.92, 1.1], "O109": [-1.89, 1.26, -1.61], "O112": [0.64, -1.99, -1.97], "O150": [-1.41, -1.89, 1.67], "O229": [0.94, -0.6, 2.73], "Hf148": [-1.1, -0.19, 2.73], "O200": [-0.32, 1.84, 2.32], "O164": [-2.66, -1.65, -0.43], "Hf141": [-3.33, 0.32, -0.5], "O107": [2.3, 0.06, -2.65], "Si101": [1.21, -1.05, -3.2], "O139": [3.75, -0.18, -0.05], "O173": [3.39, -2.98, -0.53]}, "PBEsol's initial-state changes of the near atoms' lines, with no hole, eV": {"Hf166 4f": -0.2, "Hf224 4f": 0.0, "Hf138 4f": -0.08, "O177 1s": 0.21, "O132 1s": 0.11, "O189 1s": 0.12, "O109 1s": 0.24, "O112 1s": 0.07, "O150 1s": 0.08, "O229 1s": 0.03, "Hf148 4f": -0.17, "O200 1s": -0.02, "O164 1s": 0.04, "Hf141 4f": 0.1, "O107 1s": 0.0, "Si101 2p": 0.0, "O139 1s": -0.03}}], "agreement_of_the_functionals_on_the_changes": {"margin": 0.1, "all methods": {"on_each_atom's_sign": {"agree": 4, "disagree": 0, "too_close_to_tell": 3}, "on_each_pair's_order": {"agree": 17, "disagree": 0, "too_close_to_tell": 4}}, "r²SCAN against HSE06": {"on_each_atom's_sign": {"agree": 4, "disagree": 0, "too_close_to_tell": 3}, "on_each_pair's_order": {"agree": 17, "disagree": 0, "too_close_to_tell": 4}, "mean_difference": 0.00714, "mean_absolute_difference_as_percent_of_the_mean_size": 5.3, "mean_absolute_difference_in_changes_between_atoms_as_percent_of_their_mean_size": 5.0}, "PBEsol against HSE06": {"on_each_atom's_sign": {"agree": 4, "disagree": 0, "too_close_to_tell": 3}, "on_each_pair's_order": {"agree": 18, "disagree": 0, "too_close_to_tell": 3}, "mean_difference": 0.00857, "mean_absolute_difference_as_percent_of_the_mean_size": 16.3, "mean_absolute_difference_in_changes_between_atoms_as_percent_of_their_mean_size": 17.1}}, "median minutes for one hole on 32 CPUs, with each functional starting from the last one's orbitals": {"PBEsol": 6.5, "r²SCAN": 7.0, "HSE06": 34.8}, "run_times": ["single points of the ground state in VASP, in PBEsol, then r²SCAN, then HSE06, 3 runs (236 to 237 atoms): 2,729 to 4,037 s each on 32 vCPUs (AMD EPYC, Intel Xeon).", "single points with a core hole in VASP, in PBEsol, then r²SCAN, then HSE06, 18 runs (236 to 237 atoms): 2,126 to 21,793 s each on 32 vCPUs (AMD EPYC, Intel Xeon).", "single points with a core hole and no empty bands in VASP, from PBEsol's ground state, in PBEsol, then r²SCAN, 3 runs (236 to 237 atoms): 1,049 to 1,530 s each on 32 vCPUs (AMD EPYC)."]}